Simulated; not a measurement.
{"formula": "Rh2CrSn", "space_group": "P4/mmm", "property": "relaxed structure and formation energy", "method": {"name": "r²SCAN", "program": "dft", "known_error": "On magnetic metals in our tests, it missed measured formation enthalpies by 0.08 eV per atom and volumes by 2% on average. Its competing phases and elements may have used any of our builds. Put on one zero, their energies agreed within 0.13 meV per atom in nine of ten, but about one magnetic run in fifty ended in another state."}, "notes": ["A learned potential took the relaxation's first steps, and DFT finished it. No distortion of lower symmetry was looked for, except any that an order of spins or orbitals brings, so the crystal may be unstable against one.", "The values with spin–orbit coupling rest on a further run, with no atom moved and the spins started along c. All the others leave it out.", "The hull is built from a list of measured and predicted phases of these elements, in the same method. Most of those were relaxed by a learned potential and then loosely by DFT, which in a few left the potential's cell as it was.", "In our tests the cohesive energies of 22 transition metals missed by 0.4 eV per atom on average, and a compound carries its elements' errors in proportion.", "The states at the Fermi level are averaged over about 0.1 eV.", "r²SCAN puts the magnetic metals Cr, Fe and Co too low in energy beside many of their compounds, so one that has been made can seem unstable, most of all where that element is among its competing phases. In our tests, the formation energies of CoSb, Co₂P, Zr₂Co, HfCo₂, FeGe, FeSi and Cr₃Si lay about 0.1 to 0.2 eV per atom above measured ones, but those of Pt's alloys with Cr or Fe (CrPt₃, FePt, FePt₃ and Fe₃Pt) lay about as far below. r²SCAN puts grey tin, the reference for Sn, about 0.1 eV per atom too far below white tin, the metal (against the real difference in Mehl et al., arXiv:2010.07168). So a metal's formation energy can be about 0.1 eV too high for each Sn atom, as our fit to measured intermetallics also finds, with a wide scatter. That changes its energy above the hull only where elemental Sn is a competing phase.", "r²SCAN can give a metal moments that are too large, or that the real one lacks, and can choose the wrong order."], "structure": {"cell": {"a": 4.164, "c": 3.538}, "sites": [["Rh", "2e", 0, 0.5, 0.5], ["Cr", "1a", 0, 0, 0], ["Sn", "1c", 0.5, 0.5, 0]], "relaxed_in": "r²SCAN", "before_relaxation": {"source": "a calculated one from the Alexandria database", "space_group": "P4/mmm", "cell": {"a": 4.181, "c": 3.58}, "sites": [["Rh", "2e", 0, 0.5, 0.5], ["Cr", "1a", 0, 0, 0], ["Sn", "1c", 0.5, 0.5, 0]]}}, "values": {"formation_energy_eV_per_atom": -0.345, "energy_above_hull_meV_per_atom": 69, "cohesive_energy_eV_per_atom": 4.75, "band_gap_eV": 0.0, "states_at_fermi_level_per_eV_per_atom": 0.57, "unenhanced_sommerfeld_coefficient_mJ_per_K2_per_mol_of_atoms": 1.35, "density_g_per_cm3": 10.19, "volume_Å3_per_atom": 15.33, "magnetic_order": "antiferromagnetic", "kind_of_order_is_decided_in_this_method": true, "net_moment_μB_per_formula_unit": 0.0, "formation_energy_with_spin_orbit_eV_per_atom": -0.341, "band_gap_with_spin_orbit_eV": 0.0, "states_at_fermi_level_with_spin_orbit_per_eV_per_atom": 0.58, "dimensions_of_bonding": 3, "is_polar": false, "nearest_neighbours_Å": {"Rh–Cr": 2.73, "Rh–Sn": 2.73}, "neighbours": {"Rh": "4 Cr at 2.73 Å, 4 Sn at 2.73 Å and 4 Rh at 2.94 Å [cuboctahedron]", "Cr": "8 Rh at 2.73 Å and 4 Sn at 2.94 Å [cuboctahedron]", "Sn": "8 Rh at 2.73 Å and 4 Cr at 2.94 Å [cuboctahedron]"}, "shortest_distances_of_other_pairs_Å": {"Cr–Cr": 3.54, "Sn–Sn": 3.54}, "lowest_mixture_of_other_formulas": [{"formula": "CrRh", "space_group": "P4/mmm", "share_of_atoms": 0.5, "formation_energy_eV_per_atom": -0.15, "structure_is_by_analogy": true}, {"formula": "RhSn", "space_group": "Pnma", "share_of_atoms": 0.5, "formation_energy_eV_per_atom": -0.488, "structure_is_by_analogy": true}], "energy_above_that_mixture_meV_per_atom": -26}, "notes_on_the_results": {"notes": ["The formation energy is relative to fcc Rh, antiferromagnetic bcc Cr and grey Sn.", "The crystal lies 69 meV per atom above another structure of this formula, one from the Materials Project in space group I4/mmm. That structure has a formation energy of −0.414 eV per atom and 15.1 Å³ per atom, and is listed with 4 atoms in its primitive cell. On its own mesh of k-points, that structure's gap is zero in r²SCAN. The Materials Project or the COD lists a sample in that space group.", "The RhSn in the mixture lies 27 meV per atom below a measured form, which is in space group P2_13 (COD 1538742)."]}, "run_times": {"relaxation_and_ground_state": ["The learned potential PET-OMat, first guess at the structure, which DFT may not use (4 atoms): 5 s on 4 vCPUs (Intel Xeon).", "r²SCAN single point, 13 runs (spin-polarised): from 8 s (4 atoms, 144 k-points) to 30 s (16 atoms, 196 k-points, light settings) on 4 vCPUs (Intel Xeon), summing to 2.8 min.", "r²SCAN single point, 5 runs (spin-polarised): from 9 s (8 atoms, 12×12×12 k-mesh) to 12 s (16 atoms, 256 k-points, light settings) on 16 vCPUs, summing to 53 s.", "r²SCAN relaxation (4 atoms, 588 k-points, spin-polarised, 5 steps): 21 s on 4 vCPUs (Intel Xeon).", "r²SCAN relaxation, 4 runs (spin-polarised, 4 steps): from 7 s (4 atoms, 3,328 k-points) to 20 s (4 atoms, 3,456 k-points) on 16 vCPUs, summing to 49 s.", "r²SCAN single point with band energies (8 atoms, 12×12×12 k-mesh, bands at 163 k-points, spin-polarised): 11 s on 16 vCPUs (AMD EPYC).", "r²SCAN single point with density of states (8 atoms, 6×6×6 k-mesh, 12×12×12 k-mesh for the density of states, spin-polarised): 9 s on 16 vCPUs (Intel Xeon).", "r²SCAN+SOC single point with density of states (8 atoms, 6×6×6 k-mesh, 12×12×12 k-mesh for the density of states): 22 s on 16 vCPUs (Intel Xeon).", "Together these used 51 vCPU-minutes."]}}